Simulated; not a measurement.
{"formula": "AsS", "space_group": "C2/m", "property": "band gap", "method": {"name": "HSE06, without phonons or spin–orbit coupling, but for the values that name the coupling", "program": "dft", "known_error": "In our tests on 27 semiconductors to which it gave under 1 eV, HSE06 missed the measured gap by 0.2 eV on average."}, "notes": ["HSE06's band edges were sought on its k-mesh, at points where the ground state's bands lie at or near their edges, and where its own levels pointed to a narrower gap. So a place that symmetry doesn't fix is usually taken from those bands, and is only rough.", "Coordinates of k are in the reciprocal axes of the conventional cell."], "caution": "The crystal's structure or ground state is in some doubt; see the notes after the results.", "values": {"band_gap_eV": 0.9, "gap_type": "indirect", "valence_top_at": "zone-boundary point k = (0, 0, 0.5)", "conduction_bottom_at": "near k = (0.69, 0, 0.28)", "least_direct_gap_eV": 1.07, "least_direct_gap_at": "zone-boundary point k = (0, 0, 0.5)", "band_gap_with_spin_orbit_eV": 0.9}, "measured": ["Measured on As4S4 (α-realgar, P21/c): band gap 2.4 eV.", "Measured on AsS (P21/c): band gap 2.4 eV (single crystal, photoconductivity threshold)."], "structure": {"cell": {"a": 12.888, "b": 3.338, "c": 4.606, "beta": 100.95}, "sites": [["As", "4i", 0.0848, 0, 0.41], ["S", "4i", 0.3467, 0, 0.272]], "relaxed_in": "r²SCAN+rVV10", "starting_structure": "a calculated one from the Alexandria database"}, "ground_state": {"method": "r²SCAN+rVV10", "program": "dft", "energy_above_hull_meV_per_atom": 65, "band_gap_eV": 0.39, "magnetic_order": "none"}, "notes_on_the_results": {"notes": ["Spin–orbit coupling doesn't change the gap in r²SCAN on this structure, and so is taken not to change HSE06's.", "The remaining notes are on the crystal's structure and ground state.", "The crystal lies 65 meV per atom above another structure of this formula, a measured one (COD 4102905) in space group P2_1/c, made of separate As₄S₄ molecules."]}, "run_times": {"this_property": ["HSE06 single point with band energies (4 atoms, 162 k-points, bands at 7 k-points): 9 s on 16 vCPUs (AMD EPYC).", "r²SCAN single point, 2 runs (4 atoms): 6 s (100 k-points) and 10 s (392 k-points) on 4 vCPUs (AMD EPYC).", "r²SCAN single point with band energies, 3 runs (4 atoms, 240 k-points): from 7 s (bands at 25 k-points) to 12 s (bands at 355 k-points) on 4 vCPUs (AMD EPYC), summing to 28 s.", "r²SCAN+SOC single point with band energies (4 atoms, 162 k-points, with a search for the band edges over many further k-points): 7 s on 16 vCPUs (AMD EPYC).", "Together these used 7.2 vCPU-minutes.", "Of these, the runs added for a study of the band edges with spin–orbit coupling (methods run: r²SCAN, r²SCAN+SOC) used 4.8 vCPU-minutes.", "A calculation may also rest on runs that weren't added for it."]}}